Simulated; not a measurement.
{"formula": "Mg4Pd2GaAl", "space_group": "P-6m2", "property": "relaxed structure and formation energy", "method": {"name": "r²SCAN", "program": "dft", "known_error": "On alloys and other crystals with few anions or none in our tests, it missed measured formation enthalpies by 0.05 eV per atom and volumes by 1.5% on average. Its competing phases and elements may have used any of our builds. Put on one zero, their energies agreed within 0.13 meV per atom in nine of ten, but about one magnetic run in fifty ended in another state."}, "notes": ["A learned potential took the relaxation's first steps, and DFT finished it. No distortion of lower symmetry was looked for, except any that an order of spins or orbitals brings, so the crystal may be unstable against one.", "The hull is built from a list of measured and predicted phases of these elements, in the same method. Most of those were relaxed by a learned potential and then loosely by DFT, which in a few left the potential's cell as it was.", "In our tests the cohesive energies of 22 transition metals missed by 0.4 eV per atom on average, and a compound carries its elements' errors in proportion.", "The states at the Fermi level are averaged over about 0.1 eV.", "A label such as Mg1 counts that element's sites, in the structure's order.", "Our list of phases has no other structure of this formula, so none was compared."], "structure": {"cell": {"a": 4.377, "c": 8.673}, "sites": [["Mg", "2g", 0, 0, 0.3325], ["Mg", "2h", "1/3", "2/3", 0.167], ["Pd", "1a", 0, 0, 0], ["Pd", "1d", "1/3", "2/3", 0.5], ["Ga", "1e", "2/3", "1/3", 0], ["Al", "1f", "2/3", "1/3", 0.5]], "relaxed_in": "r²SCAN", "before_relaxation": {"source": "a calculated one from the Open Quantum Materials Database", "space_group": "P-6m2", "cell": {"a": 4.426, "c": 8.621}, "sites": [["Mg", "2g", 0, 0, 0.331], ["Mg", "2h", "1/3", "2/3", 0.1691], ["Pd", "1a", 0, 0, 0], ["Pd", "1d", "1/3", "2/3", 0.5], ["Ga", "1e", "2/3", "1/3", 0], ["Al", "1f", "2/3", "1/3", 0.5]]}}, "values": {"formation_energy_eV_per_atom": -0.506, "energy_above_hull_meV_per_atom": 23, "cohesive_energy_eV_per_atom": 3.19, "band_gap_eV": 0.0, "states_at_fermi_level_per_eV_per_atom": 0.28, "unenhanced_sommerfeld_coefficient_mJ_per_K2_per_mol_of_atoms": 0.66, "density_g_per_cm3": 4.69, "volume_Å3_per_atom": 17.98, "magnetic_order": "none", "dimensions_of_bonding": 3, "is_polar": false, "nearest_neighbours_Å": {"Pd–Al": 2.53, "Pd–Ga": 2.53, "Mg–Pd": 2.88}, "neighbours": {"Mg1": "4 Pd (1 at 2.88 and 3 at 2.91 Å), 4 Mg (1 at 2.90 and 3 at 2.91 Å) and 3 Al at 2.91 Å", "Mg2": "4 Pd (1 at 2.89 and 3 at 2.91 Å), 4 Mg (1 at 2.90 and 3 at 2.91 Å) and 3 Ga at 2.91 Å", "Pd1": "3 Ga at 2.53 Å and 8 Mg (2 at 2.88 and 6 at 2.91 Å)", "Pd2": "3 Al at 2.53 Å and 8 Mg (2 at 2.89 and 6 at 2.91 Å)", "Ga": "3 Pd at 2.53 Å and 6 Mg at 2.91 Å", "Al": "3 Pd at 2.53 Å and 6 Mg at 2.91 Å"}, "lowest_mixture_of_other_formulas": [{"formula": "Mg3Pd2Al", "space_group": "Fd-3m", "share_of_atoms": 0.75, "formation_energy_eV_per_atom": -0.647, "structure_is_by_analogy": true}, {"formula": "MgGa", "space_group": "Cmcm", "share_of_atoms": 0.25, "formation_energy_eV_per_atom": -0.173, "structure_is_by_analogy": true}], "energy_above_that_mixture_meV_per_atom": 23}, "notes_on_the_results": {"notes": ["The formation energy is relative to hcp Mg, fcc Pd (ferromagnetic in r²SCAN, unlike the real metal; the moments lower that metal by about 10 meV per Pd atom), α-Ga and fcc Al.", "No moments survive from a start with parallel spins."]}, "run_times": {"relaxation_and_ground_state": ["The learned potential PET-MAD, first guess at the structure, which DFT may not use (8 atoms): 11 s on 4 vCPUs (AMD EPYC).", "r²SCAN single point, 4 runs (8 atoms): from 7 s (256 k-points, light settings) to 17 s (726 k-points) on 4 vCPUs (AMD EPYC), summing to 48 s.", "r²SCAN relaxation (8 atoms, 405 k-points, 5 steps): 16 s on 4 vCPUs (AMD EPYC).", "r²SCAN relaxation (8 atoms, 726 k-points, 6 steps): 11 s on 16 vCPUs (AMD EPYC).", "r²SCAN single point with band energies (8 atoms, 405 k-points, bands at 147 k-points): 22 s on 4 vCPUs (AMD EPYC).", "Together these used 9.4 vCPU-minutes."]}}